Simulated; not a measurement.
{"formula": "Co3(PO4)2", "space_group": "P2_1/c", "property": "lattice thermal conductivity", "of": {"temperature_K": 300}, "method": {"name": "the phonons' Boltzmann equation with three-phonon, four-phonon and isotope scattering but none by spins, and wave-like tunnelling between branches, on forces from r²SCAN+U", "program": "The DFT code, phono3py 4.13 and FourPhonon 1.3, with our own scripts for the force constants", "known_error": "In our test of r²SCAN near 300 K on 44 crystals that are bonded in three dimensions, it lay typically 13% above single crystals' measured values and 50% above polycrystals', and one in ten was off by a factor of 2. None of those was a metal or a magnet, or held hydrogen."}, "notes": ["Those differ slightly, which adds to the error of any difference between the runs, and can by itself fail a check.", "The conductivity is a mean over directions, for the perfect lattice as it is at 0 K, whether or not that survives to this temperature.", "The force constants were fitted to the forces in 36 randomly displaced supercells, with Born charges found by perturbation theory with PBEsol+U, on the crystal as relaxed in that, with a U of 3.32 eV on Co.", "The forces are those of the antiferromagnetic state that was calculated, at 0 K. Heat that the spins carry is left out, and so is their scattering of phonons. That scattering would lower the lattice's part, above all where the spins are disordered. In our test at 300 K, MnF₂, MnO and MnTe, and NiO and Fe₂O₃ with a U, came out at 0.7 to 1.4 times their measured conductivities, but Cr₂O₃ at 3.4 times.", "The strongest bonds set the cubic forces' share, which says little of a loosely held atom.", "The carriers' medians are weighted by the heat that each mode carries, and that of the free path needn't be the product of the other two. These medians follow whichever modes still carry the heat, so more scattering can raise them.", "Branches are counted from the lowest at each wavevector.", "The phonons' mesh has 225 wavevectors, and a listed mode's share of the heat is that of all its equivalent wavevectors together. The modes nearest Γ also stand for the longer waves that the mesh misses, so their shares, and those of the lowest frequencies, depend on the mesh.", "Tunnelling between branches is in the conductivity, and is left out of the shares of the heat and of the medians.", "An element's sites are numbered in the order in which the structure lists them.", "The heat capacity and the diffusivity too are the vibrations' alone.", "Wavevectors q are in the reciprocal axes of the conventional cell.", "The remaining notes are on the crystal's structure and ground state.", "In our tests on oxides, the gap in r²SCAN with a U missed measured ones by 0.5 eV on average, and was about as often too wide as too narrow.", "r²SCAN+U can choose the wrong magnetic order, or give one to a crystal that really has none."], "structure": {"cell": {"a": 5.064, "b": 8.371, "c": 8.798, "beta": 120.79}, "sites": [["Co", "2a", 0, 0, 0], ["Co", "4e", 0.0195, 0.1395, 0.6147], ["P", "4e", 0.3425, 0.6944, 0.3027], ["O", "4e", 0.1955, 0.6371, 0.7441], ["O", "4e", 0.1889, 0.5795, 0.1431], ["O", "4e", 0.2767, 0.6432, 0.4472], ["O", "4e", 0.3102, 0.1951, 0.1267]], "relaxed_in": "r²SCAN+U (U = 2.3 eV on Co)", "starting_structure": "a measured one from the Crystallography Open Database"}, "values": {"conductivity_W_per_m_K": 3.8, "conductivity_by_axis_W_per_m_K": {"a": 4.7, "b": 2.9, "c": 4.5}, "principal_conductivities_W_per_m_K": [2.9, 3.6, 5.0], "isotopically_pure_conductivity_W_per_m_K": 3.8, "conductivity_in_100_nm_grains_W_per_m_K": 3.0, "conductivity_by_axis_within_one_100_nm_grain_W_per_m_K": {"a": 3.7, "b": 2.3, "c": 3.4}, "frequency_below_which_heat_is_carried_in_100_nm_grains_cm-1": {"50%": 72, "90%": 176}, "percent_of_heat_by_the_lowest_three_branches_in_100_nm_grains": 61, "lattice_thermal_diffusivity_mm2_per_s": 1.7, "isochoric_heat_capacity_MJ_per_m3_K": 2.28, "heat_carriers": {"median_free_path_nm": 19, "median_speed_km_per_s": 2.8, "median_lifetime_ps": 6.1, "percent_of_heat_capacity_that_carries_half_the_heat": 1.3}, "frequency_below_which_heat_is_carried_cm-1": {"50%": 62, "90%": 158}, "percent_of_heat_by_frequency_cm-1": {"0 to 25": 5, "25 to 50": 28, "50 to 75": 29, "75 to 100": 13, "100 to 125": 10, "125 to 150": 4, "150 to 175": 3, "175 to 200": 2, "200 to 225": 1, "over 225": 5}, "percent_of_heat_by_branch": {"1": 27, "2": 21, "3": 21, "4": 6, "5": 3, "6": 3, "7 to 78": 19}, "modes_that_carry_the_most_heat": [{"branch": 3, "at": "q = (1/9, 0, −1/5)", "equivalent_wavevectors": 2, "frequency_cm-1": 58, "speed_km_per_s": 6.5, "lifetime_ps": 15, "percent_of_heat": 3.8}, {"branch": 3, "at": "q = (0, 0, 1/5)", "equivalent_wavevectors": 2, "frequency_cm-1": 46, "speed_km_per_s": 5.3, "lifetime_ps": 19, "percent_of_heat": 3.3}, {"branch": 3, "at": "q = (1/9, 0, 0)", "equivalent_wavevectors": 2, "frequency_cm-1": 53, "speed_km_per_s": 6.3, "lifetime_ps": 10, "percent_of_heat": 2.4}, {"branch": 2, "at": "q = (1/9, 0, −1/5)", "equivalent_wavevectors": 2, "frequency_cm-1": 27, "speed_km_per_s": 2.9, "lifetime_ps": 44, "percent_of_heat": 2.3}, {"branch": 1, "at": "q = (1/9, 0, 0)", "equivalent_wavevectors": 2, "frequency_cm-1": 20, "speed_km_per_s": 2.2, "lifetime_ps": 65, "percent_of_heat": 1.8}, {"branch": 1, "at": "q = (0, 0, 1/5)", "equivalent_wavevectors": 2, "frequency_cm-1": 24, "speed_km_per_s": 2.8, "lifetime_ps": 37, "percent_of_heat": 1.8}, {"branch": 3, "at": "q = (1/9, 1/5, −1/5)", "equivalent_wavevectors": 4, "frequency_cm-1": 70, "speed_km_per_s": 5.0, "lifetime_ps": 7.0, "percent_of_heat": 1.8}, {"branch": 1, "at": "q = (1/9, 0, −1/5)", "equivalent_wavevectors": 2, "frequency_cm-1": 25, "speed_km_per_s": 3.1, "lifetime_ps": 31, "percent_of_heat": 1.7}], "heat_capacity_weighted_anharmonic_linewidth_percent_of_frequency": 2.2, "cubic_forces_at_classical_thermal_displacements_percent_of_harmonic": 14, "four_phonon_percent_of_heat_carrying_phonons_scattering": 10, "tunnelling_percent_of_conductivity": 9}, "ground_state": {"method": "r²SCAN+U", "program": "dft", "energy_above_hull_meV_per_atom": 0, "magnetic_order": "antiferromagnetic"}, "notes_on_the_results": {"notes": ["The direction of the lowest principal value lies along b.", "The conductivity would be 11% higher without four-phonon scattering, and unchanged in the relaxation-time approximation.", "Our own correction for the longest sound waves, which phono3py's mesh samples poorly, gives 14% of the conductivity.", "The grains' walls are taken to scatter every phonon. The conductivity in grains includes 0.34 W/(m K) of tunnelling, which was calculated again with the walls' scattering added to the modes' widths. The values by axis within one grain include tunnelling.", "Tunnelling isn't calculated again for the mean values without four-phonon scattering and with one isotope of each element, but is held at 0.33 W/(m K).", "By the fitted force constants, the lowest optical mode at Γ is 79 cm⁻¹, moving the atoms mostly along a, with 46% of its kinetic energy on O (22% on O4 and 20% on O3), 43% on Co (26% on Co2 and 17% on Co1) and 11% on P; and the lowest mode of the waves that double the cell, at q = (1/2, 0, 0), is 42 cm⁻¹, moving the atoms mostly along c, with 48% of its kinetic energy on Co (40% on Co2), 38% on O (16% on O2 and 14% on O3) and 14% on P. A mode can be low because its atoms are heavy, so these shares needn't show which atom is held most loosely.", "A separate calculation of its harmonic spectrum, by frozen waves, found no imaginary mode at its own wavevectors."]}, "run_times": {"this_property": ["Drawing of randomly displaced supercells: 6 s on 4 vCPUs (AMD EPYC).", "r²SCAN+U single point, 33 runs (spin-polarised): from 97 s (156 atoms, 2 k-points) to 21 min (260 atoms, 2 k-points) on 16 vCPUs (AMD EPYC), summing to 3.3 h.", "r²SCAN+U single point, with its SCF unconverged, 6 runs (spin-polarised): from 15 min (156 atoms, 2 k-points) to 3.7 h (260 atoms, 2 k-points) on 16 vCPUs (AMD EPYC), summing to 8.0 h.", "r²SCAN+U single point, 6 runs (spin-polarised): from 40 min (260 atoms, 1 k-point) to 2.6 h (260 atoms, 2 k-points) on 32 vCPUs, summing to 7.2 h.", "r²SCAN+U single point (208 atoms, 2 k-points, spin-polarised): 34 min on 16 vCPUs (AMD EPYC).", "PBEsol+U single point, 3 runs (52 atoms, spin-polarised): from 17 s (16 k-points) to 40 s (72 k-points) on 16 vCPUs (AMD EPYC), summing to 76 s.", "PBEsol+U search for the lowest filling of the orbitals (52 atoms, 6 k-points, spin-polarised, light settings): 2.5 min on 16 vCPUs (AMD EPYC).", "PBEsol+U relaxation (52 atoms, 16 k-points, spin-polarised, 6 steps): 56 s on 16 vCPUs (AMD EPYC).", "PBEsol+U single point with band energies, 2 runs (52 atoms, 72 k-points, spin-polarised): 59 s (bands at 28 k-points) and 90 s (bands at 76 k-points) on 16 vCPUs (AMD EPYC).", "PBEsol+U DFPT permittivity and Born charges with their ground state (52 atoms, 24 k-points, 32-point k-mesh for the field's response in a reduced basis, spin-polarised): 11 min on 32 vCPUs (AMD EPYC).", "phono3py and FourPhonon, phonon Boltzmann transport with three-phonon scattering and randomly sampled four-phonon processes, after a fit of force constants to given forces (26 atoms, 225 three-phonon q-points): 7.0 min on 16 vCPUs (Intel Xeon).", "Together these used 430 vCPU-hours."]}}